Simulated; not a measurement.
{"formula": "Nd2Mo4O15", "space_group": "P-1", "property": "orbital make-up of the electronic states", "method": {"name": "r²SCAN, with Löwdin's projections of the states", "program": "our DFT code", "known_error": "In our tests on 61 crystals, our DFT code and VASP agreed within 0.05 eV on a centre and 1 point on a share nine times in ten, but another choice of orbitals often changes a share by 10 to 60% of itself, and typically moves a centre by 0.1 eV, or by 0.3 for an early metal's d and 0.7 for a metal's p."}, "notes": ["Our DFT code projects the states on free atoms' orbitals, made orthogonal by Löwdin's method, and our own script averages over energy, so counts and shares are approximate.", "A shell's centre is the mean energy of the middle 80% of its filled states, over all its element's atoms, and its marks are the means around their 10% and 90% points. Its count includes its share of the bonds, so a formally empty shell has one too.", "What a shell has below the lowest energy that is counted, as in the 2s bands of N, O and F, is left out, so its count can be short.", "Energies are from the valence-band top, and states are counted down to −12 eV. A shell may have gaps between its marks, so its centre is a mean and needn't be a level. Weight in a distant band can pull a mark far out, and the centre too.", "The shares of the highest filled and the lowest empty state are means over any states that are degenerate with them. Those within 0.3 eV can differ, since a flatter band nearby can outweigh that state.", "The rest of the states lies in shells that aren't named, such as most elements' outer s, or in no orbital, as between the atoms. Most metals' empty p shells aren't projected on, so their neighbours' counts and shares take in part of that weight.", "The d shell of Nd is wide enough to take in part of the neighbours' states, so its weight in the filled states can be too high.", "The remaining notes are on the crystal's structure and ground state.", "Nd is calculated as trivalent, with its 4f electrons held in the core, so their moment and levels are left out. Its PAW file is pslibrary's, regenerated with an added f projector that was set by agreement with VASP.", "The gap in r²SCAN is usually too narrow, but the 4f levels that are left out, above all Pr's and Tb's, can really lie inside a wide gap, and make the real one narrower still."], "structure": {"cell": {"a": 9.526, "b": 11.062, "c": 11.606, "alpha": 104.23, "beta": 109.79, "gamma": 108.84}, "sites": [["Nd", "2i", 0.2178, 0.5574, 0.5916], ["Nd", "2i", 0.2328, 0.7212, 0.174], ["Nd", "2i", 0.3332, 0.1581, 0.7989], ["Mo", "2i", 0.0667, 0.3673, 0.2043], ["Mo", "2i", 0.0846, 0.81, 0.4466], ["Mo", "2i", 0.091, 0.0341, 0.1815], ["Mo", "2i", 0.2675, 0.4811, 0.922], ["Mo", "2i", 0.4152, 0.2756, 0.5184], ["Mo", "2i", 0.4688, 0.0657, 0.1312], ["O", "1a", 0, 0, 0], ["O", "2i", 0.0306, 0.4322, 0.3418], ["O", "2i", 0.0347, 0.6598, 0.487], ["O", "2i", 0.0585, 0.4232, 0.8922], ["O", "2i", 0.0872, 1.0016, 0.7994], ["O", "2i", 0.1013, 0.2004, 0.6671], ["O", "2i", 0.1112, 0.8826, 0.1675], ["O", "2i", 0.117, 0.7114, 0.9458], ["O", "2i", 0.1467, 0.2442, 0.2242], ["O", "2i", 0.1858, 0.9621, 0.5917], ["O", "2i", 0.2173, 0.5072, 0.2014], ["O", "2i", 0.2234, 0.8074, 0.3786], ["O", "2i", 0.2481, 0.12, 0.3795], ["O", "2i", 0.2883, 0.5131, 0.7861], ["O", "2i", 0.3259, 0.1134, 0.1678], ["O", "2i", 0.3342, 0.3552, 0.9489], ["O", "2i", 0.3398, 0.789, 0.7586], ["O", "2i", 0.3429, 0.4006, 0.5487], ["O", "2i", 0.3855, 0.6419, 0.0666], ["O", "2i", 0.4037, 0.0513, 0.9592], ["O", "2i", 0.4189, 0.6648, 0.5196], ["O", "2i", 0.4491, 0.9249, 0.1881], ["O", "2i", 0.474, 0.232, 0.6593]], "relaxed_in": "r²SCAN", "starting_structure": "a measured one from the Crystallography Open Database"}, "values": {"filled_shells": {"Nd 5d": {"electrons_per_atom": 1.1, "centre_eV": -2.87, "lower_mark_eV": -4.3, "upper_mark_eV": -1.0}, "Mo 4d": {"electrons_per_atom": 3.4, "centre_eV": -3.72, "lower_mark_eV": -4.7, "upper_mark_eV": -2.7}, "O 2p": {"electrons_per_atom": 4.7, "centre_eV": -2.01, "lower_mark_eV": -4.2, "upper_mark_eV": -0.5}}, "shares_within_0.3_eV_of_the_valence_band_top_percent": {"O 2p": 97, "Mo 4d": 1, "the rest": 2}, "shares_within_0.3_eV_of_the_conduction_band_bottom_percent": {"Mo 4d": 65, "O 2p": 29, "Nd 5d": 2, "the rest": 3}, "shares_of_the_highest_filled_state_percent": {"O 2p": 97, "Mo 4d": 1, "the rest": 2}, "shares_of_the_lowest_empty_state_percent": {"Mo 4d": 66, "O 2p": 28, "Nd 5d": 2, "the rest": 4}}, "ground_state": {"method": "r²SCAN", "program": "our DFT code", "energy_above_hull_meV_per_atom": 0, "magnetic_order_without_4f_moments": "none"}, "notes_on_the_results": {"notes": ["The remaining notes are on the crystal's structure and ground state.", "Another structure of this formula, a measured one (COD 2228589) in space group P-1 too but with its atoms arranged differently, lies 11 meV per atom above the crystal."]}, "run_times": {"this_property": ["Our DFT code, r²SCAN single point with density of states (63 atoms, 3×3×3 k-mesh, 252-point k-mesh for the density of states): 14 min on 16 vCPUs (Intel Xeon)."]}}